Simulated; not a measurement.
{"formula": "RbKCoO3", "space_group": "P2_1/m", "property": "effective masses", "method": {"name": "r²SCAN+U without spin–orbit coupling or phonons, as the bare bands' conductivity masses, averaged over each edge's carriers at 300 K", "program": "Our DFT code and BoltzTraP2 26.3.1"}, "notes": ["A carrier's mass is the harmonic mean over directions.", "The distance to the next band is the least at one k-point, among the states within 0.1 eV of the edge.", "The moments are held in their order, which a real crystal may have lost at 300 K. Another order, even of nearly the same energy, can halve or double a heavy mass.", "Values are capped at 50 mₑ. A heavier mass is only rough, and the interpolation's noise can make it far too light.", "These masses can depend strongly on the U, and with the same U two codes differed by a quarter in one of our tests. Real carriers in such a crystal may hop as small polarons, which are left out.", "Coordinates of k are in the reciprocal axes of the conventional cell.", "The remaining notes are on the crystal's structure and ground state.", "In our tests on oxides, the gap in r²SCAN with a U missed measured ones by 0.5 eV on average, and was about as often too wide as too narrow.", "r²SCAN+U can choose the wrong magnetic order, or give one to a crystal that really has none."], "caution": "Some of these results are doubtful; see the notes after them.", "structure": {"cell": {"a": 6.035, "b": 5.337, "c": 6.212, "beta": 109.13}, "sites": [["Rb", "2e", 0.1857, 0.25, 0.0046], ["K", "2e", 0.5123, 0.25, 0.6858], ["Co", "2e", 0.9295, 0.25, 0.4219], ["O", "2e", 0.6967, 0.25, 0.1562], ["O", "4f", 0.1393, 0.0004, 0.3978]], "relaxed_in": "r²SCAN+U (U = 2.3 eV on Co)", "starting_structure": "a calculated one from the Alexandria database"}, "values": {"electron_mass_mₑ": 2.8, "electron_masses_by_direction_mₑ": {"along b": 0.96, "at 7° from c": 24, "at 7° from the normal to the bc plane": "over 50"}, "electron_density_of_states_mass_mₑ": 6.9, "effective_density_of_conduction_states_at_300_K_per_cm3": 4.6e+20, "conduction_bottom_at": "zone-boundary point k = (0.5, 0.5, 0)", "distance_to_the_next_conduction_band_of_its_spin_eV": 0.95, "hole_mass_mₑ": 8.6, "hole_masses_by_direction_mₑ": {"along b": 4.2, "at 4° from the normal to the ab plane": 12, "at 4° from a": 40}, "hole_density_of_states_mass_mₑ": 11, "effective_density_of_valence_states_at_300_K_per_cm3": 9.1e+20, "valence_top_at": "near k = (0.23, 0.5, 0.42)", "distance_to_the_next_valence_band_of_its_spin_eV": 0.27}, "ground_state": {"method": "r²SCAN+U", "program": "our DFT code", "energy_above_hull_meV_per_atom": 39, "magnetic_order": "antiferromagnetic"}, "repeats": [{"of": "a calculation of effective masses", "report": ["Carrier masses, on the structure that our DFT code relaxed, by BoltzTraP2 on VASP's bands in r²SCAN+U without spin–orbit coupling, whose gap is 1.01 eV. They are averaged over the carriers in all of a band edge's valleys at 300 K, with one relaxation time. Below, k is in the reciprocal axes of the conventional cell.", "Electrons, whose edge lies at the zone-boundary point k = (0.5, 0.5, 0): 0.97 mₑ along b, 23.8 at 7° from c and 96 at 7° from the normal to the bc plane, with a harmonic mean of 2.77. Their density-of-states mass, with all bands and valleys, is 6.94 mₑ. At the edge's own wavevector, the next band of its spin lies 1.14 eV higher. Among the states within 0.1 eV of the edge, that vertical distance falls to about 1.05 eV.", "Holes, whose edge lies at a point near k = (0.21, 0.5, 0.43): 4.46 mₑ along b, 12.0 normal to the ab plane and 38.7 along a, with a harmonic mean of 9.00. Their density-of-states mass, with all bands and valleys, is 11.2 mₑ. At the edge's own wavevector, the next band of its spin lies 0.28 eV lower. Among the states within 0.1 eV of the edge, that vertical distance falls to about 0.24 eV.", "A mass over 50 mₑ is only rough, and the interpolation's noise can make it far too light.", "Each run chooses its own uniform k-mesh, which here has 280 points, so part of any difference from another run may be the mesh's.", "These masses can depend strongly on the U, and with the same U two codes differed by a quarter in one of our tests. Real carriers in such a crystal may hop as small polarons, which are left out.", "VASP can't search for the lowest filling of the d orbitals, so it was started from the one that our DFT code found, and kept that."], "run_times": {"this_calculation": ["Our DFT code, r²SCAN+U single point, 4 runs (12 atoms, spin-polarised): from 10 s (30 k-points, light settings) to 20 s (60 k-points) on 4 vCPUs (Intel Xeon), summing to 62 s.", "Our DFT code, r²SCAN+U single point (12 atoms, 216 k-points, spin-polarised): 19 s on 16 vCPUs (Intel Xeon).", "Our DFT code, r²SCAN+U search for the lowest filling of the orbitals, 2 runs (12 atoms, 18 k-points, spin-polarised, light settings): 14 to 15 s each on 4 vCPUs (Intel Xeon).", "BoltzTraP2, band interpolation and Boltzmann transport (12 atoms, 6 bands, 600 irreducible k-points): 7 s on 4 vCPUs (AMD EPYC)."]}}], "notes_on_the_results": {"notes": ["Electrons, whose edge lies at the zone-boundary point k = (0.5, 0.5, 0): 0.96 mₑ along b, 23.5 at 7° from c and 94 at 7° from the normal to the bc plane, with a harmonic mean of 2.75. Their density-of-states mass, with all bands and valleys, is 6.91 mₑ. At the edge's own wavevector, the next band of its spin lies 1.04 eV higher. Among the states within 0.1 eV of the edge, that vertical distance falls to about 0.95 eV.", "The gap of these bands, 0.99 eV, is well under HSE06's, 2.27, but HSE06 can overstate the gaps of such compounds, so either may be the nearer."], "on_the_method": {"known_error": "We have no test on magnets or on bands as narrow as its holes', whose masses depend strongly on the functional and the U, and whose real carriers often hop as small polarons."}}, "run_times": {"this_property": ["Our DFT code, r²SCAN+U single point with band energies, 6 runs (12 atoms, 216 k-points, spin-polarised): from 26 s (bands at 1 k-point) to 89 s (bands at 320 k-points) on 16 vCPUs, summing to 4.6 min.", "BoltzTraP2, band interpolation and Boltzmann transport (12 atoms, 8 bands, 600 irreducible k-points): 6 s on 4 vCPUs (AMD EPYC).", "Together these used 74 vCPU-minutes."]}}